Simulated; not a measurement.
{"formula": "SbSBr", "space_group": "Pnma", "property": "relaxed structure and ground state", "method": {"name": "rev-vdW-DF2", "program": "VASP 6.6.1", "in_general": "The crystal is relaxed with density functional theory in VASP, a plane-wave PAW code, using rev-vdW-DF2, a nonlocal van der Waals functional, with spin. DFT starts from a learned potential's guess (PET-MAD or PET-OMat) where that lies near the starting structure, and from the starting structure too where the guess goes far. A few collinear magnetic orders are tried wherever a moment survives, and the relaxation keeps the starting symmetry unless such an order lowers it. All this is at 0 K, for perfectly ordered crystals, without zero-point energy, spin–orbit coupling or a Hubbard U. VASP gives the energies, forces and stresses, and our own optimiser moves the atoms and the cell, with the stress corrected for the finite cutoff."}, "values": {"volume_Å3_per_atom": 26.76, "density_g_per_cm3": 4.83, "formation_energy_eV_per_atom": -0.485, "band_gap_eV": 1.63, "least_direct_gap_eV": 1.76, "magnetic_order": "none"}, "structure": {"cell": {"a": 8.266, "b": 3.959, "c": 9.814}, "sites": [["Sb", "4c", 0.1238, 0.25, 0.1327], ["S", "4c", 0.3359, 0.25, 0.4519], ["Br", "4c", 0.0145, 0.25, 0.6753]], "relaxed_in": "rev-vdW-DF2", "starting_structure": "a measured one from the Crystallography Open Database", "before_relaxation": {"space_group": "Pnma", "cell": {"a": 8.178, "b": 3.934, "c": 9.7}, "sites": [["Sb", "4c", 0.1231, 0.25, 0.1321], ["S", "4c", 0.337, 0.25, 0.4518], ["Br", "4c", 0.0132, 0.25, 0.6768]]}}, "measured": ["Measured at an unlisted temperature: a = 8.178 Å, b = 3.934 Å and c = 9.700 Å (Inushima, Journal of Physics and Chemistry of Solids 60, 587, 1999; COD 1521208). The relaxed volume is 2.9% larger. In the measured cell, the relaxed fractional coordinates put every atom within 0.02 Å of its measured place."], "notes_on_the_results": {"notes": ["Relaxed SbSBr: space group Pnma, 12 atoms in the primitive cell, 26.76 Å³ per atom, 4.83 g/cm³", "Neighbours: Sb has 3 S (1 at 2.52 and 2 at 2.68 Å) and 2 Br at 2.96 Å. S has 3 Sb (1 at 2.52 and 2 at 2.68 Å). Br has 2 Sb at 2.96 Å (84° apart). The shortest Sb–Sb distance is 3.86 Å.", "The strongest bonds, judged by their lengths, form chains, and the shortest contact between those is S–Br at 3.44 Å.", "Formation energy: −0.485 eV per atom, from rhombohedral Sb (space group R-3m), orthorhombic S₈ (space group Fddd) and solid Br₂ (space group Cmce).", "Magnetism: no moments survive from a start with parallel spins.", "Band gap (rev-vdW-DF2): 1.63 eV, indirect, from a point near k = (0, 0.2, 0) to a point near k = (0.25, 0, 0.33). The least direct gap is 1.76 eV, at a point near k = (0.25, 0, 0.33). Here k is in the reciprocal axes of the conventional cell."]}, "run_times": {"this_calculation": ["VASP, rev-vdW-DF2 single point (12 atoms, 16 k-points, spin-polarised, light settings): 74 s on 16 vCPUs (AMD EPYC).", "The learned potential PET-OMat, finite-difference Hessian to precondition DFT's relaxation, 2 runs (12 atoms): 8 to 10 s each on 4 vCPUs (AMD EPYC).", "VASP, rev-vdW-DF2 relaxation, 2 runs (12 atoms): 3.2 min (72 k-points, 3 steps) and 3.6 min (16 k-points, 6 steps) on 16 vCPUs (Intel Xeon).", "VASP, rev-vdW-DF2 single point with band energies (12 atoms, 36 k-points, bands at 101 k-points): 3.6 min on 16 vCPUs (AMD EPYC).", "Together these used 3.1 vCPU-hours."]}}